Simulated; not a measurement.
{"formula": "CrIr", "space_group": "Pnma", "property": "orbital make-up of the electronic states", "method": {"name": "r²SCAN, with Löwdin's projections of the states", "program": "our DFT code", "known_error": "In our tests on 61 crystals, our DFT code and VASP agreed within 0.05 eV on a centre and 1 point on a share nine times in ten, but another choice of orbitals often changes a share by 10 to 60% of itself, and typically moves a centre by 0.1 eV, or by 0.3 for an early metal's d and 0.7 for a metal's p."}, "notes": ["Our DFT code projects the states on free atoms' orbitals, made orthogonal by Löwdin's method, and our own script averages over energy, so counts and shares are approximate.", "A shell's centre is the mean energy of the middle 80% of its filled states, over all its element's atoms, and its marks are the means around their 10% and 90% points. Its count includes its share of the bonds, so a formally empty shell has one too.", "Energies are from the Fermi level, and states are counted down to −12 eV, or −17 for Cr 3d. A shell may have gaps between its marks, so its centre is a mean and needn't be a level. Weight in a distant band can pull a mark far out, and the centre too.", "Densities of states are of both spins, and are converged to about 5%, except beside narrow peaks and in dips. Those at the Fermi level are averaged over about 0.1 eV, so beside a steep edge they take in its tail.", "The rest of the states lies in shells that aren't named, such as most elements' outer s, or in no orbital, as between the atoms. Most metals' empty p shells aren't projected on, so their neighbours' counts and shares take in part of that weight.", "These states are calculated without spin–orbit coupling, which would split Ir 5d.", "The remaining notes are on the crystal's structure and ground state.", "r²SCAN puts the magnetic metals Cr, Fe and Co too low in energy beside many of their compounds, so one that has been made can seem unstable, most of all where that element is among its competing phases.", "r²SCAN can give a metal moments that are too large, or that the real one lacks, and can choose the wrong order."], "caution": "The crystal's structure or ground state is in some doubt; see the notes after the results.", "values": {"filled_shells": {"Cr 3d": {"electrons_per_atom": 5.0, "centre_eV": -2.39, "lower_mark_eV": -5.4, "upper_mark_eV": -0.7}, "Ir 5d": {"electrons_per_atom": 7.9, "centre_eV": -3.7, "lower_mark_eV": -5.8, "upper_mark_eV": -1.1}}, "states_at_the_fermi_level_per_eV_per_atom": 0.84, "mean_states_per_eV_per_atom_in_ranges_from_the_fermi_level": {"−1.5 to 0 eV": 1.03, "−0.3 to 0 eV": 0.56, "0 to 0.3 eV": 0.86, "0 to 1.5 eV": 0.92}, "shares_at_the_fermi_level_percent": {"Cr 3d": 53, "Ir 5d": 36, "the rest": 11}, "states_at_the_fermi_level_per_eV_per_atom_of_its_element": {"Cr 3d": 0.9, "Ir 5d": 0.6}}, "structure": {"cell": {"a": 4.734, "b": 4.294, "c": 5.334}, "sites": [["Cr", "4c", 0.0922, 0.25, 0.127], ["Ir", "4c", 0.0933, 0.25, 0.6338]], "relaxed_in": "r²SCAN", "starting_structure": "a calculated one from the Alexandria database"}, "ground_state": {"method": "r²SCAN", "program": "our DFT code", "energy_above_hull_meV_per_atom": 80, "magnetic_order": "antiferromagnetic"}, "notes_on_the_results": {"notes": ["Within 1.5 eV of the Fermi level the density of states, per eV and atom and averaged over about 0.1 eV, is highest (1.58) at −1.15 eV. Within 1.5 eV of the Fermi level it is lowest (0.50) at −0.20 eV.", "The remaining notes are on the crystal's structure and ground state.", "The crystal lies 80 meV per atom above another structure of this formula, one built by analogy with a form of WIr, in space group Pmma.", "In its magnetic order, a distortion shifts atoms by up to 0.01 Å, which is averaged out in the structure that is given."]}, "run_times": {"this_property": ["Our DFT code, r²SCAN single point with density of states (16 atoms, 224 k-points, 1,344-point k-mesh for the density of states, spin-polarised): 2.3 min on 16 vCPUs (Intel Xeon)."]}}